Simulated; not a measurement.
{"formula": "Na2MgPaSe4", "space_group": "P2/m", "property": "Bader charges", "method": {"name": "r²SCAN+rVV10, with Bader's analysis of the density", "program": "our DFT code", "known_error": "In our tests on over 100 crystals, our DFT code's and VASP's mean charges of an element differed by 0.01 e in the median, and by about 0.3 e at most, in perchlorates, where our DFT code's match a calculation with all the electrons."}, "notes": ["Sites are numbered by element in the order of the structure's list, and are given only where an element's atoms differ by 0.05 e or more.", "A Bader charge is not an oxidation state: in a salt it's usually smaller, and in an alloy it also counts how the atoms share the space.", "Our own script averages the atoms' charges, and gives any maximum of the density on a bond between two like atoms of a non-metal or metalloid to those atoms.", "The remaining notes are on the crystal's structure and ground state.", "A partly filled 5f shell has several states in r²SCAN, and a calculation can end in one that is up to 0.1 eV per atom above the lowest, with another gap and another ranking of the magnetic orders.", "r²SCAN puts the filled 5f levels of protactinium too high and the empty ones too low, so the real gap may be much wider than r²SCAN's.", "r²SCAN+rVV10 can choose the wrong magnetic order, or give one to a crystal that really has none."], "caution": "The crystal's structure or ground state is in some doubt; see the notes after the results.", "values": {"mean_charges_e": {"Na": 0.86, "Mg": 1.69, "Pa": 2.11, "Se": -1.38}, "charges_of_unlike_sites_e": {"Se1": -1.43, "Se2": -1.33}, "mean_basin_volumes_Å3": {"Na": 9.5, "Mg": 6.4, "Pa": 21.0, "Se": 37.7}}, "structure": {"cell": {"a": 6.959, "b": 4.122, "c": 7.263, "beta": 108.94}, "sites": [["Na", "1a", 0, 0, 0], ["Na", "1e", 0.5, 0.5, 0], ["Mg", "1f", 0, 0.5, 0.5], ["Pa", "1g", 0.5, 0, 0.5], ["Se", "2m", 0.2347, 0, 0.7234], ["Se", "2n", 0.2502, 0.5, 0.2644]], "relaxed_in": "r²SCAN+rVV10", "starting_structure": "a calculated one from the Alexandria database"}, "ground_state": {"method": "r²SCAN+rVV10", "program": "our DFT code", "energy_above_hull_meV_per_atom": null, "magnetic_order": "antiferromagnetic"}, "notes_on_the_results": {"notes": ["The remaining notes are on the crystal's structure and ground state.", "The ground state's moments on protactinium are the spins alone, without the orbital moments that spin–orbit coupling brings. The real moments on protactinium, and their order, may be quite different, or they may vanish.", "The f electrons can settle in several states here, and a plain start needn't reach the lowest. So after a first relaxation and search of the magnetic orders, our DFT code searched for it, on coarse settings and with no symmetry imposed. The r²SCAN+rVV10 structure and order were then found again, starting from that search's orbitals. A lower state may still exist, as in a larger cell. The crystal isn't compared with competing phases, since their orbitals weren't searched in that way. The ground state wasn't run with spin–orbit coupling, since such a run can't be started from chosen orbitals here."]}, "run_times": {"this_property": ["Our DFT code, r²SCAN+rVV10 single point with Bader charges (16 atoms, 120 k-points, spin-polarised): 25 min on 4 vCPUs (Intel Xeon)."]}}